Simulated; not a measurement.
{"formula": "ZnV2S4", "space_group": "Ima2", "property": "band gap", "method": {"name": "HSE06, without phonons or spin–orbit coupling", "program": "dft", "known_error": "In our tests on 44 magnetic insulators of 3d metals, HSE06 missed the measured gap, mostly an edge of absorption, by 0.7 eV on average, and was usually too wide."}, "notes": ["The least direct gap is taken within one spin.", "HSE06 can open a false gap in a magnetic chalcogenide, pnictide or intermetallic compound of V, Cr, Fe, Co or Ni that is really a metal, or make a real gap far too wide: in one of our tests three times the measured one.", "The remaining notes are on the crystal's structure and ground state.", "r²SCAN can choose the wrong magnetic order, or give one to a crystal that really has none."], "caution": "Some of these results are doubtful; see the notes after them.", "values": {"band_gap_eV": 1.4, "gap_type": "between opposite spins", "valence_top_at": "Γ", "conduction_bottom_at": "Γ", "least_direct_gap_eV": 1.59, "least_direct_gap_at": "Γ"}, "structure": {"cell": {"a": 7.16, "b": 9.755, "c": 7.188}, "sites": [["Zn", "4b", 0.25, 0.1254, 0], ["V", "4a", 0, 0, 0.4874], ["V", "4b", 0.25, 0.7281, 0.204], ["S", "4b", 0.25, 0.0124, 0.7106], ["S", "4b", 0.25, 0.5171, 0.7517], ["S", "8c", 0.0207, 0.747, 0.9612]], "relaxed_in": "r²SCAN", "starting_structure": "a calculated one from the Alexandria database"}, "ground_state": {"method": "r²SCAN", "program": "dft", "energy_above_hull_meV_per_atom": 19, "band_gap_eV": 0.44, "magnetic_order": "ferromagnetic"}, "notes_on_the_results": {"notes": ["The valence top is in the majority spin, and the conduction bottom in the other.", "HSE06's state is the lower of two that were found with the d or f orbitals filled differently, by 6 meV per atom."]}, "run_times": {"this_property": ["HSE06 single point with band energies, 2 runs (14 atoms, 3×3×3 k-mesh, bands at 10 k-points, spin-polarised): 71 s each on 16 vCPUs (AMD EPYC).", "PBEsol+U single point, 2 runs (14 atoms, 2×2×2 k-mesh, spin-polarised): 7 to 9 s each on 4 vCPUs (AMD EPYC).", "PBEsol+U search for the lowest filling of the orbitals (14 atoms, 2×2×2 k-mesh, spin-polarised, light settings): 2.1 min on 4 vCPUs (AMD EPYC).", "Together these used 47 vCPU-minutes."]}}